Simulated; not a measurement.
{"formula": "TlTiO(PO4)", "space_group": "Pna2_1", "property": "the electronic and static permittivities, Born charges and optical vibrations at Γ", "method": {"name": "the dielectric response, starting from the crystal as relaxed in HSE06+D3", "program": "our DFT code", "run_in": "HSE06+D3", "as_run": ["Our DFT code calculated the response to a field and the vibrations at Γ by perturbation theory in HSE06+D3, for the relaxed crystal. The force constants come from a coarser k-mesh than usual, and are corrected by the change that r²SCAN shows between the two."], "by_quantity": ["birefringence: HSE06+D3, of the electrons alone, at long wavelengths; in size", "refractive index: HSE06+D3, of the electrons alone, at long wavelengths"], "in_general": "Perturbation theory gives the electronic permittivity and, except in most magnets, the Born charges. Where it can't take the ground state's functional, another stands in. Harmonic vibrations give the ions' part. Against measurements, r²SCAN's electronic permittivity was typically 5% off (HSE06's 2%), at worst 31% high or 66% low, and the top frequency 3%. Across 120 crystals, r²SCAN's static permittivity was typically 4% off below 20, and 21% above. Our DFT code gives the electrons' response and force constants. A repeat uses VASP. Our own scripts take slopes where runs give only forces or Berry phases, impose symmetry and sum rules, find the modes, and apply Gonze and Lee's formulas.", "caveats": ["Those differ slightly, which adds to the error of any difference between the runs, and can by itself fail a check."]}, "notes": ["Our DFT code calculated the response to a field and the vibrations at Γ by perturbation theory in HSE06+D3, for the relaxed crystal. The force constants come from a coarser k-mesh than usual, and are corrected by the change that r²SCAN shows between the two."], "caution": "Some of these results are doubtful; see the notes after them.", "values": {"electronic_permittivity": 3.88, "static_permittivity": null, "refractive_index": 1.97, "birefringence": 0.057, "lowest_optical_vibration_at_Γ_in_cm⁻¹": 14, "highest_vibration_at_Γ_without_the_longitudinal_shift_in_cm⁻¹": 1129, "highest_vibration_at_Γ_with_the_longitudinal_shift_in_cm⁻¹": 1132}, "structure": {"cell": {"a": 13.035, "b": 6.573, "c": 10.436}, "sites": [["Tl", "4a", 0.1066, 0.2028, 0], ["Tl", "4a", 0.1132, 0.7868, 0.2473], ["Ti", "4a", 0.1291, 0.4981, 0.5947], ["Ti", "4a", 0.2472, 0.7608, 0.8445], ["P", "4a", 0.0004, 0.3297, 0.3398], ["P", "4a", 0.1782, 0.0028, 0.588], ["O", "4a", 0.0149, 0.5435, 0.7168], ["O", "4a", 0.0148, 0.4714, 0.4543], ["O", "4a", 0.0956, 0.8029, 0.8613], ["O", "4a", 0.0981, 0.2023, 0.3196], ["O", "4a", 0.114, 0.1923, 0.6183], ["O", "4a", 0.1146, 0.8138, 0.5562], ["O", "4a", 0.2199, 0.4549, 0.4586], ["O", "4a", 0.2204, 0.5514, 0.713], ["O", "4a", 0.2511, 0.457, 0.203], ["O", "4a", 0.2496, 0.5475, 0.9737]], "relaxed_in": "HSE06+D3", "starting_structure": "a measured one from the Crystallography Open Database"}, "notes_on_the_results": {"notes": ["Electronic permittivity ε∞, with the ions held: 3.77 along a, 3.88 along b and 3.99 along c, with a mean of 3.88. Well below the gap and above the vibrations, the mean gives a refractive index of 1.970, and the birefringence is 0.057.", "Born charges in e, as means over directions, with their range over an element's sites: Tl +1.79, Ti +5.72 to +6.06, P +4.18 to +4.32, O −2.96 to −2.09.", "The static permittivity is too unsure to count as a result. A polar vibration, at 16 cm⁻¹, is too near zero to tell whether the crystal would distort, since for such a vibration a real frequency under 20 cm⁻¹ can't be told from an imaginary one. As calculated, the static permittivity would be 19.7 along a, 24.4 along b and 77.2 along c, with a mean of 40.4. The polar vibrations' mean frequency, weighted by what each adds and taken over inverse squares, is only roughly 25 cm⁻¹.", "Optical vibrations at Γ, without the longitudinal shift, run from 14 to 1129 cm⁻¹, and number 189. The lowest one's kinetic energy is 99% Tl, and the highest one's 64% O and 35% P. With the field that a long polar wave brings, the highest frequency in any direction is 1132 cm⁻¹."], "on_the_method": {"caveats": ["The static permittivity is too unsure to count as a result. A polar vibration, at 16 cm⁻¹, is too near zero to tell whether the crystal would distort, since for such a vibration a real frequency under 20 cm⁻¹ can't be told from an imaginary one.", "D3's coefficients change steeply with this crystal's size, which may have given it a false cell, energy, modulus or magnetic order."]}}, "run_times": {"this_calculation": ["Our DFT code, HSE06+D3 DFPT Γ-point phonons with their ground state (64 atoms, 4 k-points): 4.6 h on 32 vCPUs (Intel Xeon).", "Our DFT code, r²SCAN DFPT Γ-point phonons with their ground state, 2 runs (64 atoms): 3.5 min (4 k-points) and 7.7 min (12 k-points) on 16 vCPUs.", "Our DFT code, HSE06 single point (64 atoms, 4 k-points): 56 s on 16 vCPUs (Intel Xeon).", "Our DFT code, HSE06 DFPT permittivity and Born charges with their ground state, 2 runs (64 atoms): 19 min (4 k-points) and 3.9 h (18 k-points) on 32 vCPUs (AMD EPYC).", "Our DFT code, r²SCAN DFPT permittivity and Born charges with their ground state (64 atoms, 4 k-points): 4.3 min on 16 vCPUs (Intel Xeon).", "Our DFT code, r²SCAN DFPT permittivity and Born charges with their ground state (64 atoms, 12 k-points, further k-points of its own for the field's response): 69 s on 16 vCPUs (Intel Xeon).", "Together these used 285 vCPU-hours."]}}